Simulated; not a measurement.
{"formula": "Ag2(O2)F3", "space_group": "P-1", "property": "surface energy and work function", "of": {"face": "(0 0 1)", "terminations": ["O, with O at 0.39 Å beneath it as cut", "F, with Ag at 0.42 Å beneath it as cut"]}, "method": {"name": "r²SCAN on a slab", "program": "dft", "known_error": "In our r²SCAN tests on four faces of Fe and Ni, work functions were 0.25 to 1.0 eV too low, and Fe's mean surface energy matched measurement; other magnets' are untested."}, "notes": ["The slab was started in the crystal's magnetic order, and no other was tried at the face.", "The surface stress is rough: in our test on one face of a metal, it went from 0.8 to 1.9 N/m with the mesh and the thickness.", "The moments are sizes, for each element's outermost atoms, however deep those lie. Each is within a sphere whose radius is about 0.4 of its atom's shortest bond, so a change in that bond at the face changes the value by that alone.", "The cut breaks 4.8 Ag–O (2.28 Å) bonds per nm², besides 9.5 Ag–F (2.88 Å) contacts, for the two new faces together.", "The slab's two sides differ, so its energy and stress are their means, and any pair of numbers is in the order of the terminations.", "The slab is bare and stoichiometric. A learned potential (PET-OMat) chose its cut and starting positions, from which r²SCAN relaxed it, with its middle held. A reconstruction may have been missed, and no other thickness was tried.", "The remaining notes are on the crystal's structure and ground state.", "r²SCAN can give a metal moments that are too large, or that the real one lacks, and can choose the wrong order."], "caution": "Some of these results are doubtful; see the notes after them.", "structure": {"cell": {"a": 3.689, "b": 5.72, "c": 4.777, "alpha": 76.64, "beta": 83.76, "gamma": 84.52}, "sites": [["Ag", "2i", 0.331, 0.2935, 0.8474], ["O", "2i", 0.4013, 0.9382, 0.4577], ["F", "1a", 0, 0, 0], ["F", "2i", 0.2387, 0.4649, 0.2423]], "relaxed_in": "r²SCAN", "starting_structure": "a calculated one from the Alexandria database", "slab": {"atoms": 42, "thickness_A": 13.9, "surface_cell": {"a": 6.5, "b": 7.1, "gamma": 65.5}}}, "values": {"mean_surface_energy_J_per_m2": 0.11, "work_function_eV": [6.17, 6.38], "mean_tensile_surface_stress_averaged_over_directions_N_per_m": 0.1, "outer_atoms_move_out_from_slab_middle_A": [{"O": 0.26}, {"F": -0.27}], "moment_within_spheres_of_topmost_atoms_μB": [{"O": 0.58}, {"O": 0.44}], "their_moment_within_spheres_in_the_crystal_μB": [{"O": 0.47}, {"O": 0.47}]}, "ground_state": {"method": "r²SCAN", "program": "dft", "energy_above_hull_meV_per_atom": 77, "magnetic_order": "antiferromagnetic", "kind_of_order_is_decided_in_this_method": false}, "notes_on_the_results": {"notes": ["The surface energy is so low that long-range dispersion forces, which r²SCAN lacks, may add much to it.", "The slab has a gap of 0.10 eV, at whose middle the Fermi level is taken.", "The atoms of so soft a crystal can stay where the learned potential left them, with forces under the limit, so the outer atoms' moves are unsure.", "The remaining notes are on the crystal's structure and ground state.", "The magnetic order is undecided, since the lowest states are too close to rank with confidence.", "The crystal's O₂ or O₃ groups have unpaired electrons, which r²SCAN spreads into a band. The superoxides of K, Rb and Cs are really insulators (Kováčik et al., 2012, arXiv:1206.1423), and this crystal may well be one too."]}, "run_times": {"this_property": ["The learned potential PET-OMat, first guess at the structure, which DFT may not use (14 atoms): 10 s on 4 vCPUs (AMD EPYC).", "The learned potential PET-OMat, screening and relaxations of candidate slabs, 4 runs: from 4.0 min (at most 96 atoms, 1 face) to 15 min (at most 96 atoms, 15 faces) on 16 vCPUs (AMD EPYC), summing to 32 min.", "r²SCAN relaxation in a fixed cell, 3 runs (spin-polarised, cell with vacuum): from 4.4 min (42 atoms, 36 k-points, 9 steps) to 10 min (42 atoms, 42 k-points, 32 steps) on 16 vCPUs (AMD EPYC), summing to 23 min.", "r²SCAN single point, 6 runs (spin-polarised): from 1.7 min (14 atoms, 1,120 k-points) to 6.7 min (84 atoms, 40 k-points, cell with vacuum) on 16 vCPUs, summing to 18 min.", "r²SCAN single point with band energies (42 atoms, 72 k-points, bands at 20 k-points, spin-polarised, cell with vacuum): 11 min on 16 vCPUs (Intel Xeon).", "Together these used 22 vCPU-hours.", "These runs were for 3 cuts of its faces together."]}}